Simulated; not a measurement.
{"step": "Al(CH3CH(CH2)CH3)3* + Ta(CH3)3Cl2* → Al(CH3CH(CH2)CH3)3Cl* + Ta(CH3)3Cl*", "abbreviations": {"CH3CH(CH2)CH3": "isobutyl, C4H9"}, "face": "Al₃Ta(110)", "about": "Part of a network of reactions for the thermal atomic layer deposition of Al3Ta on itself. The slab was cut from the crystal at rev-vdW-DF2's lattice (a = 3.846, c = 8.550 Å), and is 8.1 Å thick, with its lowest 57% of atoms held and Al outermost. In rev-vdW-DF2 it had the lowest surface energy of 23 endings of 9 low-index faces that aren't polar, each in its smallest cell, at chemical potentials midway between those of the film's equilibria with its two neighbouring solids. In rev-vdW-DF2's tests of this slab with Cl, CO and an adatom, a finer k-mesh than the energies' moved an energy of adsorption by up to 0.01 eV (0.7%), a wider cell (where the site was the same) by 0.01 eV (0.6%), and more held layers by 0.04 eV (2.3%), where the percentages are of those energies' mean size.", "method": "Plane-wave PAW DFT in our DFT code. rev-vdW-DF2 made the structures and vibrations, from starts that learned potentials proposed, and r²SCAN+rVV10, optB88-vdW and RPBE are single points on those structures. optB88-vdW is close kin to rev-vdW-DF2, so their agreement shows little, and RPBE has no dispersion, so it binds large fragments too weakly. A star marks what is adsorbed. Each fragment is alone in its cell on a clean face, where a film that grows is crowded and rough. Energies are electronic, with no zero-point energy unless they say so. The slab is Al88Ta24, with its lowest 64 atoms held, in a cell of 1.86 nm² by 27.5 Å, with a dipole correction. Its k-mesh is 2×2 shifted for structures and 3×3 shifted for energies, which are extrapolated from a Gaussian smearing of 0.2 eV. Each energy had a search for lower electronic states. rev-vdW-DF2's also tested for a magnet, and the other methods have spin only where it found one. Wavenumbers are with the slab held still, so by the reduced mass the stretch of a bond to one of its atoms is too low, by up to about half where that atom is much the lighter. Reactants and products are each at their lowest found, and apart, from runs that aren't among those timed here. For a metal complex that any cycle doses, a whole silane, H2, O2, O3 and N2O, that is only among the forms in which it lands from the gas. Atoms count as bonded within 1.22 times the sum of their covalent radii plus 0.1 Å, and hollows of different stacking aren't told apart.", "search": "The learned potential PET-MAD began 18 scans and 40 guesses with the bonds half made, and refined the lowest, which it also tried at 24 other places. Another learned potential climbed from 32 copies of the lowest tops. DFT tried 2 of the lowest paths, and a lower one may exist. Moves between sites and conformers are taken to be faster than the step. One calculator jumped between all these structures, which is the likely cause of any warning on its trajectory's energy.", "known_errors": ["Against 15 barriers of small molecules on Ru, Rh, Ir and NiAl, derived from measurements (three are those of functionals that match molecular beams, one of them RPBE), the mean absolute error was 0.41 eV (46% of the mean size) in rev-vdW-DF2, 0.50 (55%) in r²SCAN+rVV10, 0.35 (39%) in optB88-vdW and 0.16 (18%) in RPBE. On average rev-vdW-DF2 put the 7 from the gas 0.56 eV (77%) too low, the 5 splittings on the surface 0.29 eV (31%) too low and the 3 recombinations 0.28 eV (22%) too high. In rev-vdW-DF2, 29 differences between them of over 0.2 eV (0.87 on average) were 58% off, and 86% had the right sign. So rev-vdW-DF2 missed our pass mark (0.2 eV and 25%, with differences under 50% off and 85% right in sign). RPBE met it. Trends between faces are barely tested. No measured case had a halogen, a precursor or a large ligand, or was on Mo or a silicide.", "In all 26 whole reactions that were checked against tabulated enthalpies (of metal halides, carbonyls and RuO₄), all four methods put the way from the gaseous precursor to the film too far uphill, by a mean 1.6 to 1.9 eV a molecule (47% to 57% of the mean size). Their spread doesn't show this error, and how it's shared among the steps is unknown.", "A random 162 steps were searched again on PET-MAD alone, about three times as hard and from another seed. In rev-vdW-DF2 its top was over 0.1 eV lower (about 14% of a typical barrier) in 24, and that much higher in 11. Only 10 of the lower ones were converged saddles that lead to the products, and those were at most 0.5 eV lower.", "As a test of the program alone, VASP made r²SCAN+rVV10 single points on the same structures for 1099 steps of smaller fragments without spin. Its barriers differed from our DFT code's by a mean 0.004 eV (0.6% of their mean size), and by at most 0.03."], "outcome": "The top is a saddle that was converged on DFT's forces, with a negative curvature along its mode. DFT relaxations from its two sides gave the structures before and after it. Those could stop at 0.05 eV/Å, so either may be a shelf and no true minimum.", "top_above_the_reactants_eV": {"r²SCAN+rVV10": -0.25, "optB88-vdW": -0.44, "RPBE": 0.46}, "reaction_energy_eV": {"rev-vdW-DF2": -1.96, "r²SCAN+rVV10": -1.93, "optB88-vdW": -1.93, "RPBE": -1.37, "range": "0.59 eV, 33% of their mean size (0.03 eV without RPBE)", "signs": "agree"}, "rates": {"about": "By transition-state theory, at kT/h over the highest in free energy of the top and the two sides, with no tunnelling, diffusion or count of equivalent paths. Where two fragments meet, a constant is per site, and is to be multiplied by both coverages. The adsorbate's atoms vibrate harmonically on a rigid slab, with imaginary modes and those under 50 cm⁻¹ raised to that, which understates the entropy of what is loosely bound.", "°C": [200, 300, 400], "forward": {"rev-vdW-DF2_zero_point_change_to_the_top_eV": 0.06, "rev-vdW-DF2_prefactor_over_the_top_at_300_°C_per_s": "5.2e+10", "log10_rate_constant_per_s": {"rev-vdW-DF2": [13.0, 13.1, 13.1], "r²SCAN+rVV10": [12.9, 12.4, 12.1], "optB88-vdW": [13.0, 13.1, 13.1], "RPBE": [5.3, 6.2, 6.8], "range": [7.7, 6.9, 6.3], "range_without_RPBE": [0.1, 0.7, 1.0]}}, "backward": {"rev-vdW-DF2_zero_point_change_to_the_top_eV": 0.05, "rev-vdW-DF2_prefactor_over_the_top_at_300_°C_per_s": "1.0e+13", "log10_rate_constant_per_s": {"rev-vdW-DF2": [-5.6, -1.8, 0.8], "r²SCAN+rVV10": [-5.4, -2.1, 0.1], "optB88-vdW": [-5.2, -1.5, 1.1], "RPBE": [-6.9, -3.5, -1.0], "range": [1.7, 2.0, 2.1], "range_without_RPBE": [0.4, 0.6, 1.0]}}}, "in_rev-vdW-DF2": {"apart": {"Al(CH3CH(CH2)CH3)3*": "Al to 2 Al and 1 Ta; C to 1 Al", "Ta(CH3)3Cl2*": "Cl to 1 Al", "Al(CH3CH(CH2)CH3)3Cl*": "Cl to 1 Al", "Ta(CH3)3Cl*": "Ta to 4 Al and 1 Ta; C to 1 Al (×3); Cl to 1 Al"}, "along_the_path": {"before": {"eV_against_the_top_on_the_structures_mesh": -0.13, "parting_Ta41–Cl54_Å": 2.51, "forming_Al1–Cl54_Å": 4.06, "bonded": "Ta to 4 Al and 1 Ta; C to 1 Al (×2); Cl to 1 Al (×2)"}, "top": {"eV_against_the_top_on_the_structures_mesh": 0.0, "parting_Ta41–Cl54_Å": 3.07, "forming_Al1–Cl54_Å": 3.81, "bonded": "Ta to 4 Al and 1 Ta; C to 1 Al (×2); Cl to 2 Al; Cl to 1 Al"}, "after": {"eV_against_the_top_on_the_structures_mesh": -1.36, "parting_Ta41–Cl54_Å": 5.53, "forming_Al1–Cl54_Å": 2.47, "bonded": "Ta to 4 Al and 1 Ta; C to 1 Al (×3); Cl to 1 Al (×2)"}}, "at_the_top": {"bonds_to_the_slab_Å": {"Ta41–Ta(s)": [2.85], "Ta41–Al(s)": [2.86, 2.89, 2.92, 3.05], "C42–Al(s)": [2.15], "C46–Al(s)": [2.06], "Cl54–Al(s)": [2.4, 2.53], "Cl55–Al(s)": [2.49]}, "own_bonds_Å": {"Al1–C2": 1.98, "C2–C5": 1.54, "C5–C7": 1.53, "C5–C11": 1.53, "Al1–C15": 1.99, "C15–C18": 1.54, "C18–C20": 1.53, "C18–C24": 1.53, "Al1–C28": 2.0, "C28–C31": 1.55, "C31–C33": 1.53, "C31–C37": 1.53, "Ta41–C42": 2.42, "Ta41–C46": 2.57, "Ta41–C50": 2.29, "Ta41–Cl54": 3.07, "Ta41–Cl55": 2.46}, "bader_charge_e": -2.28, "bader_charges_e": {"Al1": 2.19, "C2": -0.68, "C5": 0.08, "C7": 0.01, "C11": 0.01, "C15": -0.68, "C18": 0.09, "C20": 0.01, "C24": 0.02, "C28": -0.69, "C31": 0.08, "C33": 0.02, "C37": 0.02, "Ta41": 1.26, "C42": -0.73, "C46": -0.77, "C50": -0.41, "Cl54": -0.84, "Cl55": -0.71}, "work_function_eV": {"clean": 4.01, "with_it": 4.13}, "d_band_centre_of_the_bonded_atoms_when_clean_eV": 0.47, "largest_move_of_a_slab_atom_Å": 0.23, "wavenumbers_cm-1": "66i 32 36 41 42 48 53 57 60 62 67 71 74 78 80 83 86 107 111 114 133 144 154 160 170 183 195 199 230 243 244 248 250 253 263 270 274 279 284 285 297 332 342 348 359 371 377 395 397 405 407 413 419 420 498 549 563 580 610 627 641 657 669 672 681 697 796 806 809 892 893 899 922 925 932 937 939 940 991 994 1004 1038 1050 1062 1139 1144 1146 1151 1159 1160 1164 1186 1189 1194 1199 1221 1293 1296 1299 1302 1306 1308 1339 1340 1342 1344 1358 1358 1363 1366 1378 1382 1383 1387 1389 1402 1422 1424 1426 1426 1433 1433 1436 1442 1445 1446 1448 1449 1452 2800 2828 2846 2856 2859 2865 2885 2891 2896 2896 2900 2911 2912 2915 2920 2922 2927 2931 2954 2957 2961 2962 2968 2970 2971 2972 2975 2978 2983 2986 2990 2991 2997 3003 3008 3017", "structure_Å": "Al1 0.00 0.00 3.73; C2 0.17 -1.94 4.12; H3 -0.07 -2.06 5.20; H4 1.25 -2.16 4.04; C5 -0.63 -2.99 3.33; H6 -0.49 -2.80 2.24; C7 -0.13 -4.41 3.61; H8 -0.69 -5.17 3.04; H9 0.94 -4.51 3.34; H10 -0.23 -4.65 4.68; C11 -2.13 -2.90 3.62; H12 -2.54 -1.91 3.34; H13 -2.33 -3.05 4.69; H14 -2.70 -3.66 3.06; C15 1.56 1.06 4.33; H16 1.27 1.46 5.33; H17 2.36 0.32 4.55; C18 2.16 2.22 3.52; H19 2.45 1.82 2.52; C20 1.15 3.34 3.30; H21 0.30 3.02 2.67; H22 0.74 3.70 4.26; H23 1.61 4.21 2.80; C24 3.43 2.78 4.17; H25 4.17 1.99 4.35; H26 3.19 3.24 5.15; H27 3.90 3.56 3.54; C28 -1.76 0.80 3.22; H29 -2.23 0.20 2.42; H30 -1.61 1.81 2.78; C31 -2.77 0.93 4.39; H32 -2.95 -0.07 4.81; C33 -2.23 1.84 5.50; H34 -1.31 1.44 5.95; H35 -2.97 1.96 6.31; H36 -2.00 2.84 5.10; C37 -4.12 1.46 3.87; H38 -4.00 2.47 3.45; H39 -4.51 0.81 3.07; H40 -4.87 1.51 4.67; Ta41 6.12 -1.89 1.60; C42 6.26 0.42 2.30; H43 6.83 1.35 2.07; H44 6.83 0.03 3.15; H45 5.27 0.76 2.66; C46 6.33 -4.36 2.26; H47 7.35 -4.76 2.41; H48 5.59 -5.16 2.47; H49 6.16 -3.66 3.09; C50 5.32 -1.87 3.75; H51 4.86 -0.92 4.05; H52 6.20 -2.02 4.40; H53 4.60 -2.67 3.98; Cl54 3.13 -1.27 1.96; Cl55 8.45 -2.08 2.38; Ta(s) 6.21 -1.91 -1.25; Al(s) 6.45 0.55 0.16; Al(s) 5.99 -4.43 0.23; Al(s) 3.81 -2.81 0.07; Al(s) 8.65 -1.14 0.08; Al(s) 1.68 -1.04 0.06"}}, "notes": ["Ta(CH3)3Cl2* is taken as it lands from the gas, with no full bond from its Ta to the slab. A form with one may be much lower, and may be the one in which it lands on another face.", "Whatever has over nine atoms other than H is in a wider cell than the rest. Each energy is taken against its own cell's clean slab.", "In rev-vdW-DF2, r²SCAN+rVV10, optB88-vdW the top lies below the reactants or the products, so the barrier is only the rise to the higher of those."], "notes_on_the_results": {"doubts": ["The minimum just before the top, with the reactants side by side, lies 0.50 eV below them apart, so the barrier from there is that much higher."]}, "run_times": ["a search for a fragment's poses with the learned potential PET-MAD (152 atoms): 2,774 s on 16 vCPUs (AMD EPYC).", "a search for a step's saddles with the learned potential PET-MAD (167 atoms): 4,426 s on 16 vCPUs (AMD EPYC).", "rev-vdW-DF2 search for a saddle and its ends in our DFT code, with the learned potential PET-MAD choosing the steps, 2 runs (167 atoms): 2,712 to 14,054 s each on 16 vCPUs (Intel Xeon).", "rev-vdW-DF2 relaxation of a slab in our DFT code (112 atoms): 74 s on 16 vCPUs (AMD EPYC).", "rev-vdW-DF2 single point on a slab in our DFT code, with a search for lower electronic states, 2 runs (112 atoms): 42 to 577 s each on 16 vCPUs (AMD EPYC).", "r²SCAN+rVV10 single point on a slab in our DFT code, with a search for lower electronic states, 2 runs (112 to 167 atoms): 257 to 456 s each on 16 vCPUs (AMD EPYC, Intel Xeon).", "optB88-vdW single point on a slab in our DFT code, with a search for lower electronic states, 2 runs (112 to 167 atoms): 103 to 130 s each on 16 vCPUs (AMD EPYC).", "RPBE single point on a slab in our DFT code, with a search for lower electronic states, 2 runs (112 to 167 atoms): 89 to 192 s each on 16 vCPUs (Intel Xeon).", "searches for saddles and their ends with a learned potential, and not DFT (167 atoms): 47 s on one shared H100.", "a run of our DFT code that needed more memory (167 atoms): 663 s on 16 vCPUs (Intel Xeon).", "rev-vdW-DF2 single point on a slab in our DFT code, with a search for lower electronic states (167 atoms): 325 s on 32 vCPUs (Intel Xeon).", "rev-vdW-DF2 force constants of an adsorbate by finite differences in our DFT code, 10 runs (167 atoms): 859 to 2,835 s each on 16 vCPUs (AMD EPYC, Intel Xeon)."]}